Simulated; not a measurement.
{"formula": "Y2Ti2O5S2", "space_group": "I4/mmm", "property": "electronic permittivity and Born charges", "method": {"name": "HSE06 perturbation theory, with the ions held, on the structure from r²SCAN", "program": "dft", "known_error": "In our tests of HSE06 on 19 crystals without moments, the electronic permittivity was typically 2% from the measured one, and at worst 35% too low."}, "notes": ["The indices and the reflectance, at normal incidence, hold well below the gap and above the vibrations, and the polarisability is by Clausius and Mossotti's relation. A single permittivity is a mean over directions, and the single index and the reflectance follow from the mean electronic permittivity. The principal indices are listed lowest first, and the birefringence is their spread.", "Tensors have x along a and y in the plane of a and b, and a Born tensor is that of the atom at its site's listed position, with a row for each direction of the field. An element's sites are numbered in the structure's order.", "The structure's stability wasn't tested in HSE06.", "The remaining notes are on the crystal's structure and ground state.", "The gap in r²SCAN is typically 20 to 30% too narrow, by our tests."], "caution": "Some of these results are doubtful; see the notes after them.", "values": {"electronic_permittivity": 5.58, "refractive_index": 2.36, "principal_refractive_indices": [2.354, 2.354, 2.381], "birefringence": 0.027, "reflectance_below_the_gap": 0.164, "electronic_polarisability_Å3_per_formula_unit": 23.5, "electronic_permittivity_tensor": [[5.54, 0, 0], [0, 5.54, 0], [0, 0, 5.67]], "born_charges_e": [{"site": "Y", "mean": 3.71, "tensor": [[3.88, 0, 0], [0, 3.88, 0], [0, 0, 3.36]]}, {"site": "Ti", "mean": 6.46, "tensor": [[6.11, 0, 0], [0, 6.11, 0], [0, 0, 7.17]]}, {"site": "O1", "mean": -3.3, "tensor": [[-0.86, 0, 0], [0, -0.86, 0], [0, 0, -8.19]]}, {"site": "O2", "mean": -3.07, "tensor": [[-1.95, 0, 0], [0, -5.17, 0], [0, 0, -2.08]]}, {"site": "S", "mean": -2.38, "tensor": [[-2.43, 0, 0], [0, -2.43, 0], [0, 0, -2.28]]}]}, "structure": {"cell": {"a": 3.77, "c": 22.965}, "sites": [["Y", "4e", 0, 0, 0.3339], ["Ti", "4e", 0, 0, 0.0783], ["O", "2a", 0, 0, 0], ["O", "8g", 0, 0.5, 0.0991], ["S", "4e", 0, 0, 0.2047]], "relaxed_in": "r²SCAN", "starting_structure": "a calculated one from the Materials Project"}, "ground_state": {"method": "r²SCAN", "program": "dft", "energy_above_hull_meV_per_atom": 0, "magnetic_order": "none"}, "notes_on_the_results": {"notes": ["Where the gap without exact exchange is narrow or closed, as it is here, HSE06's electronic permittivity can be far off."]}, "run_times": {"this_property": ["HSE06 single point (11 atoms, 49 k-points): 10 s on 16 vCPUs (AMD EPYC).", "HSE06 DFPT permittivity and Born charges with their ground state (11 atoms, 49 k-points): 10 min on 16 vCPUs (AMD EPYC).", "Together these used 2.8 vCPU-hours."]}}